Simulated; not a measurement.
{"material": "La2MgCu2", "space_group": "P4/mbm (127)", "method": "Plane-wave PAW DFT in our DFT code, on a perfect, fully ordered crystal, which may really be disordered, or stable only at another pressure or temperature. The main method, r²SCAN, relaxed it at 0 K within its space group, and searched its primitive cell for a lower electronic or magnetic state. Its Fermi surface is in r²SCAN, PBEsol, LAK (the meta-GGA of Lebeda, Aschebrock and Kümmel), HSE06 and r²SCAN with spin–orbit coupling, all from that structure and any moments, with no further search. Spin–orbit coupling is left out unless it's named. The interpolated bands were cut into sheets at a row of energies, for a thermal mean at 295 K, and Chambers's formula was summed over the electrons' semiclassical orbits on them, without magnetic breakdown. Except in any section on phonons, the scattering isn't calculated. Every state is assumed to have either the same mean free path λ or the same relaxation time, whose size then cancels from the weak-field Hall coefficient. In r²SCAN, PBEsol, LAK, HSE06 and r²SCAN with spin–orbit coupling the sheets are the program's coarser ones, since the run with the usual ones failed. The Hall tensors for assumed scattering in r²SCAN, PBEsol, LAK, HSE06 and r²SCAN with spin–orbit coupling, at 295 K, and any bands' parts of them, come instead from further runs, in which our own code summed the weak-field limit of Chambers's formula over the sheets' triangles, with no orbits. Those sheets were cut at the usual accuracy, though in r²SCAN, PBEsol, LAK and r²SCAN with spin–orbit coupling without the program's optional refinement.", "definitions": "The Hall tensor R is that of E = (R B) × J, and is negative for electrons. Its mean is a third of its trace. The Hall density is 1/|eR|, from that mean, and counts the carriers only for a single round pocket. ρλ is the resistivity times an equal path, and its mean is that of the mean conductivity. The Hall mobility is the size of the mean R over the mean resistivity, so in an anisotropic metal it mixes directions. It's left out where the anisotropy is extreme, or puts it above the mobility for every choice of axes. The ballistic conductance is per area of the named plane. x lies along a, y in the plane of a and b, and z at right angles to both.", "tests": "Our tests, as shares of a Hall tensor's largest component (or of 0.5e-10 m³/C, if that is more), for assumed scattering: in the main method, finer meshes and sheets moved about 4,000 metals' tensors at 0 K by a median 0.3%, about one in 100 by over 10%, and the worst by 56%. Our own sum over the triangles stands in for the orbits where the usual sheets failed, where ρλ differs over tenfold between directions, or where the tensors at 0 and 295 K lie very far apart. In PBEsol, VASP with BoltzTraP2 repeated 131 cells of up to 8 atoms within a median 2.5% for equal paths and 5% for equal times, though a tenth were over about 20% off, and the worst 73%. The finer settings moved the mean transverse magnetoresistance at 100 T nm by a median 0.3% of itself and up to 20%, where it's over 0.001%. HSE06's k-mesh is twice as coarse as the others', and neither it nor the phonons' meshes were tested.", "lab_check": "Our Hall coefficients missed their lab check, which was fixed beforehand for equal paths. In 15 nonmagnetic compounds at room temperature, two of them silicides and none an aluminide, the main method's differed from the measured ones by a median 59%, with one sign wrong, and 5 of 14 elements' signs were wrong too. For equal times the compounds' differed by 57%, with no sign wrong. With the phonons' own scattering they differed by 39%, with no sign wrong, in the 14 that gave a value. Most of the measurements are of films or were read off figures, and three doubtful ones were left out. Other studies of three of our worst misses, which we looked for only afterwards, differ from those used by up to tenfold and lie nearer to ours, so these figures may overstate our errors up to twofold.", "doubts": ["Some of these results are doubtful; see the notes after them."], "with_the_phonons'_scattering": "Its phonons weren't calculated, so its stability is unchecked too.", "Hall_coefficient_at_295_K_for_assumed_scattering_1e-10_m3_C": {"r²SCAN": {"equal_mean_free_paths": {"field along a": -1.04, "field along c": -2.94, "mean": -1.67}, "equal_relaxation_times": {"field along a": -4.24, "field along c": -3.07, "mean": -3.85}}, "PBEsol": {"equal_mean_free_paths": {"field along a": -1.04, "field along c": -3.1, "mean": -1.73}, "equal_relaxation_times": {"field along a": -3.94, "field along c": -3.06, "mean": -3.64}}, "LAK": {"equal_mean_free_paths": {"field along a": -0.596, "field along c": -3.39, "mean": -1.53}, "equal_relaxation_times": {"field along a": -4.1, "field along c": -2.95, "mean": -3.71}}, "HSE06": {"equal_mean_free_paths": {"field along a": -0.192, "field along c": -2.0, "mean": -0.796}, "equal_relaxation_times": {"field along a": -3.92, "field along c": -1.98, "mean": -3.27}}, "r²SCAN with spin–orbit coupling": {"equal_mean_free_paths": {"field along a": -1.38, "field along c": -2.08, "mean": -1.61}, "equal_relaxation_times": {"field along a": -4.58, "field along c": -3.76, "mean": -4.31}}}, "its_mean_for_equal_paths": {"sign": "All 5 methods with a value have it negative, though they share that assumption.", "range_across_methods_1e-10_m3_C": 0.934, "as_percent_of_their_mean_size": 64.0}, "from_that_mean": {"r²SCAN": {"sign": "as of electrons", "Hall_density_1e22_per_cm3": 3.73, "Hall_density_per_atom": 0.92, "Hall_mobility_for_each_nm_of_path_cm2_V_s": 1.04}, "PBEsol": {"sign": "as of electrons", "Hall_density_1e22_per_cm3": 3.61, "Hall_density_per_atom": 0.892, "Hall_mobility_for_each_nm_of_path_cm2_V_s": 1.1}, "LAK": {"sign": "as of electrons", "Hall_density_1e22_per_cm3": 4.09, "Hall_density_per_atom": 1.01, "Hall_mobility_for_each_nm_of_path_cm2_V_s": 0.942}, "HSE06": {"sign": "as of electrons", "Hall_density_1e22_per_cm3": 7.84, "Hall_density_per_atom": 1.94, "Hall_mobility_for_each_nm_of_path_cm2_V_s": 0.483}, "r²SCAN with spin–orbit coupling": {"sign": "as of electrons", "Hall_density_1e22_per_cm3": 3.87, "Hall_density_per_atom": 0.955, "Hall_mobility_for_each_nm_of_path_cm2_V_s": 0.967}}, "by_band_in_r²SCAN_for_equal_paths": {"about": "The bands near the Fermi level, upwards in energy, but for those with next to no part. Two that a screw axis sticks together on a face of the zone count as one.", "bands": [{"percent_of_the_conductivity": 0.0, "part_of_the_mean_Hall_coefficient_1e-10_m3_C": 0.013}, {"percent_of_the_conductivity": 46.1, "part_of_the_mean_Hall_coefficient_1e-10_m3_C": 1.42}, {"percent_of_the_conductivity": 46.2, "part_of_the_mean_Hall_coefficient_1e-10_m3_C": -1.48}, {"percent_of_the_conductivity": 7.6, "part_of_the_mean_Hall_coefficient_1e-10_m3_C": -1.58}, {"percent_of_the_conductivity": 0.0, "part_of_the_mean_Hall_coefficient_1e-10_m3_C": -0.037}]}, "magnetoresistance": {"about": "The rise of the resistivity in a field, in % and to no finer than 0.001, for equal paths. It depends only on the field times the path. A mean is over fields and currents along x, y and z. These values have no lab check.", "transverse_mean": {"r²SCAN": {"100 T nm": 2.9, "1000 T nm": 72.0}, "PBEsol": {"100 T nm": 2.9, "1000 T nm": 72.0}, "LAK": {"100 T nm": 2.9, "1000 T nm": 69.0}, "HSE06": {"100 T nm": 3.0, "1000 T nm": 71.0}, "r²SCAN with spin–orbit coupling": {"100 T nm": 4.3, "1000 T nm": 98.0}}, "longitudinal_mean": {"r²SCAN": {"100 T nm": 1.4, "1000 T nm": 27.0}, "PBEsol": {"100 T nm": 1.5, "1000 T nm": 28.0}, "LAK": {"100 T nm": 1.4, "1000 T nm": 26.0}, "HSE06": {"100 T nm": 1.4, "1000 T nm": 26.0}, "r²SCAN with spin–orbit coupling": {"100 T nm": 1.3, "1000 T nm": 22.0}}, "in_r²SCAN_at_100_T_nm": {"field along x": {"current along x": 1.7, "current along y": 4.1, "current along z": 2.0}, "field along y": {"current along x": 4.1, "current along y": 1.7, "current along z": 2.0}, "field along z": {"current along x": 2.8, "current along y": 2.8, "current along z": 0.89}}}, "Fermi_surface": {"r²SCAN": {"rho_lambda_1e-16_ohm_m2": {"along a": 16.4, "along c": 15.4, "mean": 16.1}, "mean_speed_1e5_m_s": 3.66, "ballistic_conductance_1e15_S_m2": {"(001)": 0.468, "(100)": 0.46, "(110)": 0.446, "(101)": 0.476, "(111)": 0.475}}, "PBEsol": {"rho_lambda_1e-16_ohm_m2": {"along a": 16.0, "along c": 15.2, "mean": 15.7}, "mean_speed_1e5_m_s": 3.52, "ballistic_conductance_1e15_S_m2": {"(001)": 0.468, "(100)": 0.47, "(110)": 0.457, "(101)": 0.482, "(111)": 0.485}}, "LAK": {"rho_lambda_1e-16_ohm_m2": {"along a": 16.6, "along c": 15.4, "mean": 16.2}, "mean_speed_1e5_m_s": 3.62, "ballistic_conductance_1e15_S_m2": {"(001)": 0.466, "(100)": 0.455, "(110)": 0.44, "(101)": 0.473, "(111)": 0.471}}, "HSE06": {"rho_lambda_1e-16_ohm_m2": {"along a": 16.4, "along c": 16.6, "mean": 16.5}, "mean_speed_1e5_m_s": 3.92, "ballistic_conductance_1e15_S_m2": {"(001)": 0.44, "(100)": 0.455, "(110)": 0.442, "(101)": 0.453, "(111)": 0.455}}, "r²SCAN with spin–orbit coupling": {"rho_lambda_1e-16_ohm_m2": {"along a": 17.5, "along c": 15.2, "mean": 16.7}, "mean_speed_1e5_m_s": 3.52, "ballistic_conductance_1e15_S_m2": {"(001)": 0.465, "(100)": 0.436, "(110)": 0.422, "(101)": 0.469, "(111)": 0.465}}}, "at_0_K": {"Hall_coefficient_1e-10_m3_C": {"r²SCAN": {"equal_mean_free_paths": {"field along a": -1.21, "field along c": -3.48, "mean": -1.97}, "equal_relaxation_times": {"field along a": -4.11, "field along c": -3.51, "mean": -3.91}}}, "largest_change_of_a_component_with_finer_meshes_and_sheets_in_r²SCAN": {"equal_mean_free_paths": {"1e-10_m3_C": 0.011, "percent_of_the_largest_component": 0.3}, "equal_relaxation_times": {"1e-10_m3_C": 0.011, "percent_of_the_largest_component": 0.3}}}, "copper_calculated_likewise": {"Hall_coefficient_at_295_K_1e-10_m3_C": {"with_the_phonons'_scattering": {"r²SCAN": -0.399, "PBEsol": -0.389, "RPBE": -0.477}, "equal_mean_free_paths": {"r²SCAN": -0.357, "PBEsol": -0.358, "LAK": -0.35, "HSE06": -0.375}, "equal_relaxation_times": {"r²SCAN": -0.452, "PBEsol": -0.453, "LAK": -0.444, "HSE06": -0.472}}, "transverse_magnetoresistance_at_100_T_nm_percent": {"r²SCAN": 0.027, "PBEsol": 0.027, "LAK": 0.027, "HSE06": 0.028}}, "structure_in_r²SCAN": {"conventional_cell": {"lengths_A": [7.9766, 7.9766, 3.8777], "angles_deg": [90.0, 90.0, 90.0]}, "primitive_vectors_A": [[7.9766, 0.0, 0.0], [0.0, 7.9766, 0.0], [0.0, 0.0, 3.8777]], "fractional_sites": [["La", 0.1728, 0.6728, 0.0], ["La", 0.8272, 0.3272, 0.0], ["La", 0.3272, 0.1728, 0.0], ["La", 0.6728, 0.8272, 0.0], ["Mg", 0.0, 0.0, 0.5], ["Mg", 0.5, 0.5, 0.5], ["Cu", 0.3818, 0.8818, 0.5], ["Cu", 0.6182, 0.1182, 0.5], ["Cu", 0.1182, 0.3818, 0.5], ["Cu", 0.8818, 0.6182, 0.5]]}, "notes_on_the_results": {"doubts": ["In HSE06 the program warned of a possible lower state, with a gap or unpaired spins, though true metals can get that warning too. None was searched for."]}, "run_times": ["r²SCAN relaxation of the crystal, with a search for lower electronic states, in our DFT code (10 atoms): 307 s on 32 vCPUs (Intel Xeon).", "r²SCAN Fermi sheets at 295 K, with their orbits in a magnetic field, in our DFT code, in which at least one calculation stopped for want of memory: 128 s on 16 vCPUs (Intel Xeon).", "r²SCAN Fermi sheets at 295 K, with their orbits in a magnetic field, in our DFT code (10 atoms): 99 s on 16 vCPUs (AMD EPYC 9755).", "r²SCAN Fermi sheets at 0 K, with their orbits in a magnetic field, in our DFT code, 2 runs (10 atoms): 22 to 91 s each on 16 vCPUs (AMD EPYC, Intel Xeon).", "PBEsol Fermi sheets at 295 K, with their orbits in a magnetic field, in our DFT code, in which at least one calculation stopped for want of memory: 162 s on 16 vCPUs (Intel Xeon).", "PBEsol Fermi sheets at 295 K, with their orbits in a magnetic field, in our DFT code (10 atoms): 114 s on 16 vCPUs (Intel Xeon).", "LAK Fermi sheets at 295 K, with their orbits in a magnetic field, in our DFT code, in which at least one calculation stopped for want of memory: 69 s on 16 vCPUs (AMD EPYC).", "LAK Fermi sheets at 295 K, with their orbits in a magnetic field, in our DFT code (10 atoms): 92 s on 16 vCPUs (Intel Xeon).", "HSE06 Fermi sheets at 295 K, with their orbits in a magnetic field, in our DFT code, in which at least one calculation stopped for want of memory: 102 s on 16 vCPUs (AMD EPYC).", "HSE06 Fermi sheets at 295 K, with their orbits in a magnetic field, in our DFT code (10 atoms): 121 s on 16 vCPUs (Intel Xeon).", "r²SCAN with spin–orbit coupling Fermi sheets at 295 K, with their orbits in a magnetic field, in our DFT code, in which at least one calculation stopped for want of memory: 259 s on 16 vCPUs (AMD EPYC).", "r²SCAN with spin–orbit coupling Fermi sheets at 295 K, with their orbits in a magnetic field, in our DFT code (10 atoms): 351 s on 16 vCPUs (Intel Xeon).", "r²SCAN Fermi sheets at 295 K, for the sum over their triangles, in our DFT code (10 atoms): 60 s on 16 vCPUs (Intel Xeon).", "PBEsol Fermi sheets at 295 K, for the sum over their triangles, in our DFT code (10 atoms): 59 s on 16 vCPUs (AMD EPYC).", "LAK Fermi sheets at 295 K, for the sum over their triangles, in our DFT code (10 atoms): 94 s on 16 vCPUs (Intel Xeon).", "HSE06 Fermi sheets at 295 K, for the sum over their triangles, in our DFT code, 2 runs (10 atoms): 96 to 651 s each on 16 vCPUs (AMD EPYC, Intel Xeon).", "r²SCAN with spin–orbit coupling Fermi sheets at 295 K, for the sum over their triangles, in our DFT code (10 atoms): 94 s on 16 vCPUs (AMD EPYC)."]}